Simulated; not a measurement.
{"formula": "BiSCl", "space_group": "Pnma", "property": "band gap under pressure", "method": {"name": "r²SCAN+rVV10, from cells of slightly less and more volume with the shape and atoms relaxed, at 0 K", "program": "dft", "known_error": "In our tests of r²SCAN on nine mostly stiff crystals without moments, the gap's dE/d ln V was on average 1.0 eV from the measured one and its dE/dP 7 meV per GPa, though a soft crystal's error per GPa can be many times that."}, "notes": ["Its molecules, chains or layers are only weakly bound to one another, so the modulus, and any slope per GPa, is rough.", "The slopes leave out spin–orbit coupling, which can change them.", "The remaining notes are on the crystal's structure and ground state.", "Without spin–orbit coupling, the gap in r²SCAN+rVV10 of a compound of Pb, Bi or Po can be far wider than the real one, as it is in PbTe and Bi₂Te₃.", "With spin–orbit coupling a gap in r²SCAN+rVV10 is usually too narrow, so it needn't be nearer the real one than the gap without."], "values": {"gap_slope_with_pressure_meV_per_GPa": -74.8, "gap_slope_with_log_volume_eV": 1.84, "least_direct_gap_slope_with_log_volume_eV": 1.7, "hydrostatic_bulk_modulus_GPa": 24.5}, "structure": {"cell": {"a": 7.815, "b": 3.99, "c": 9.898}, "sites": [["Bi", "4c", 0.1394, 0.25, 0.1342], ["S", "4c", 0.3225, 0.25, 0.451], ["Cl", "4c", 0.0175, 0.25, 0.6909]], "relaxed_in": "r²SCAN+rVV10", "starting_structure": "a measured one from the Crystallography Open Database"}, "ground_state": {"method": "r²SCAN+rVV10", "program": "dft", "energy_above_hull_meV_per_atom": 0, "band_gap_eV": 2.13, "band_gap_with_spin_orbit_eV": 1.49, "magnetic_order": "none"}, "notes_on_the_results": {"notes": ["With 2% less and more volume (steps of 0.02 in ln V), and the shape and atoms relaxed, the pressure changes by +0.54 and −0.44 GPa, which is a bulk modulus of 24.5 GPa. Each 1% of volume changes a by 0.22%, b by 0.10% and c by 0.68%.", "The r²SCAN+rVV10 gap changes by −39 meV when squeezed and by +35 meV when stretched, so dE/d ln V is 1.84 eV and dE/dP is −74.8 meV per GPa.", "The least direct gap changes by −35 meV when squeezed and by +33 meV when stretched, so its dE/d ln V is 1.70 eV and its dE/dP is −69.4 meV per GPa."]}, "run_times": {"this_property": ["r²SCAN+rVV10 relaxation in a fixed cell, 6 runs (12 atoms, 126 k-points): from 10 s (3 steps) to 25 s (6 steps) on 16 vCPUs (AMD EPYC), summing to 96 s.", "r²SCAN+rVV10 single point with band energies, 3 runs (12 atoms, 36 k-points): from 5 s (bands at 41 k-points) to 8 s (bands at 58 k-points) on 16 vCPUs (AMD EPYC), summing to 20 s.", "Together these used 31 vCPU-minutes."]}}